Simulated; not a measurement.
{"formula": "ThNF", "space_group": "R-3m", "property": "point defect", "of": {"defect": "Th vacancy"}, "method": {"name": "HSE06 supercell at one k-point, with the atoms held where r²SCAN left them after a search in PBEsol, and corrected for its size", "program": "VASP 6.6.1, with our DFT code for the band gap and the permittivities, and pydefect 0.10.1 for the correction"}, "notes": ["Charges from +2 to −4 were calculated, in a supercell of 66 atoms whose images lie 10.6 Å apart. There, at one mean-value k-point, away from Γ, VASP relaxed 52 defect structures with PBEsol, and then, with r²SCAN, the best at each charge that the defect held. A relaxation stops, often at its first step in the second functional, once it is predicted to gain under 4 meV more in the first or 8 meV in the second, and that gain is counted. One that runs out of steps may have up to 50 meV left. The size correction (after Kumagai and Oba) uses a static permittivity of 16 to 20 by axis.", "At a charge of −2 or above, the vacancy's holes can bond the anions around it in many ways. So further starting structures brought those anions together, or moved one towards the empty site. The most promising new structures, if any, were also relaxed in r²SCAN, and count where it finds them clearly lower. A still lower one isn't ruled out. Much of the conduction-band bottom lies on Th, whose 5f levels r²SCAN misplaces, so the defect's levels are less sure than usual.", "Only the nearest neighbours are listed, so longer bonds may be left out.", "The remaining notes are on the crystal's structure and ground state.", "The gap in r²SCAN is typically 20 to 30% too narrow, by our tests."], "caution": "Some of these results are doubtful; see the notes after them.", "structure": {"cell": {"a": 4.008, "c": 20.323}, "sites": [["Th", "6c", 0, 0, 0.2387], ["N", "6c", 0, 0, 0.1223], ["F", "6c", 0, 0, 0.3681]], "relaxed_in": "r²SCAN", "starting_structure": "a calculated one from the Materials Project"}, "values": {"host_band_gap_eV": 3.29, "stable_charges": null, "transition_levels": [{"charges": "+2/+1", "above_valence_band_eV": 0.65, "below_conduction_band_eV": 2.64}, {"charges": "+1/-4", "above_valence_band_eV": null, "below_conduction_band_eV": null}]}, "ground_state": {"method": "r²SCAN", "program": "our DFT code", "energy_above_hull_meV_per_atom": 0, "magnetic_order": "none"}, "notes_on_the_results": {"notes": ["VASP then ran HSE06 on eight of the defect's structures and on the perfect cell, with the atoms held. Those are the states that were stable in r²SCAN or might become so, and the hybrid hasn't tested any other charge. The valence-band top is the perfect cell's highest level, moved by r²SCAN's step from its k-point to the true top, and the gap of 3.3 eV is HSE06's by our DFT code. These values leave out spin–orbit coupling, which narrows the ground state's gap by 0.02 eV.", "The study in r²SCAN has these doubts. The closed shell at a charge of 0 came out unstable beside a stable open one, from whose structure it wasn't started. So a lower form or spin of it may have been missed, and its energy and levels aren't settled. The hybrid ran only on its structures, so a level beside a charge of 0 isn't settled here either.", "As the Fermi level rises through the gap, the defect's charge seems to go from +2 to +1, then −4. (+2/+1) lies 0.65 eV above the valence-band top and 2.64 eV below the conduction-band bottom. (+1/−4) isn't settled, and came out 1.24 eV above the valence-band top and 2.05 eV below the conduction-band bottom. It takes more than one electron at once (negative U), and there the charge 0 lies 0.19 eV higher, −1 lies 0.48 eV higher, −2 lies 0.95 eV higher and −3 lies 0.31 eV higher.", "Counting from the valence-band top, the study from r²SCAN's energies, in the same gap, has (+2/+1) at 0.65 eV; (+1/−4) at 1.19 eV. Not all of that study's levels are settled.", "At a charge of −4, its 4 nearest N (at first 2.38 Å away) move about 0.3 Å outwards, and its 4 nearest F (at first 2.62 Å away) move about 0.25 Å outwards. At a charge of +1, with one unpaired electron and 78% of the atoms' spin on two N, one N atom nearby moves 1.1 Å towards the site, and then has 1 N at 1.20 Å, while one other N atom moves 0.8 Å towards the site. At a charge of +2, one N atom nearby moves 1.2 Å towards the site, and then has 1 N at 1.14 Å, while one other N atom moves 1.1 Å towards the site.", "At a charge of +2, HSE06 leaves a force of 3.0 eV/Å, net of any in the perfect cell, on an atom, so that state might gain up to some tenths of an eV by relaxing.", "HSE06 often makes so wide a gap too narrow, by a few tenths of an eV or, in the widest, by over 2 eV, so levels may lie further from one edge or both than is given, and one just inside the true gap may be missed."], "on_the_method": {"known_error": "This sort of defect wasn't checked systematically, but donors' levels deeper than 0.1 eV were 0.3 eV from measured ones on average, and anion vacancies' 0.5 eV."}}, "run_times": {"this_property": ["Our DFT code, r²SCAN single point (6 atoms, 108 k-points): 3 s on 4 vCPUs (AMD EPYC).", "Our DFT code, HSE06 single point with band energies (6 atoms, 108 k-points, bands at 1 k-point): 15 s on 16 vCPUs (Intel Xeon).", "Our DFT code, r²SCAN single point with band energies (6 atoms, 196 k-points, bands at 4 k-points): 8 s on 4 vCPUs (Intel Xeon).", "Our DFT code, r²SCAN DFPT Γ-point phonons, permittivity and Born charges with their ground state (6 atoms, 196 k-points, further k-points of its own for the field's response): 20 s on 16 vCPUs (Intel Xeon).", "pydefect, finite-size charge corrections, 58 runs: 2 to 4 s each on 4 vCPUs, summing to 2.2 min.", "Its runs, timed or not, include those on the perfect crystal, and the semilocal search for the defect's structures."]}}